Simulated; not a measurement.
{"formula": "KAgO", "space_group": "I4/mmm", "property": "point defect", "of": {"defect": "Nd on Ag's site"}, "method": {"name": "HSE06 supercell at one k-point, with the atoms held where r²SCAN left them after a search in PBEsol, and corrected for its size, with the 4f electrons of Nd held in the core, as many as Nd³⁺ has", "program": "VASP 6.6.1, with our DFT code for the band gap and the permittivities, and pydefect 0.10.1 for the correction", "known_error": "This sort of defect wasn't checked systematically, but donors' levels deeper than 0.1 eV were 0.3 eV from measured ones on average, and anion vacancies' 0.5 eV; any level at which the 4f shell of Nd gains or loses an electron is missing, and so is any charge that needs one."}, "notes": ["Charges from +2 to 0 were calculated, in a supercell of 48 atoms whose images lie 10.9 Å apart. There, at one mean-value k-point, away from Γ, VASP relaxed nine defect structures with PBEsol, and then, with r²SCAN, the best at each charge that the defect held. A relaxation stops, often at its first step in the second functional, once it is predicted to gain under 4 meV more in the first or 8 meV in the second, and that gain is counted. One that runs out of steps may have up to 50 meV left. The size correction (after Kumagai and Oba) uses a static permittivity of 5.0 to 6.3 by axis.", "Only the nearest neighbours are listed, so longer bonds may be left out.", "The remaining notes are on the crystal's structure and ground state.", "r²SCAN puts Cu's and Ag's filled d levels too high, so such a compound's gap is typically 0.8 to 1.5 eV too narrow, and can close."], "caution": "Some of these results are doubtful; see the notes after them.", "structure": {"cell": {"a": 9.837, "c": 5.447}, "sites": [["K", "8i", 0.3213, 0, 0], ["Ag", "8h", 0.3513, 0.3513, 0], ["O", "8j", 0.2049, 0.5, 0]], "relaxed_in": "r²SCAN", "starting_structure": "a measured one from the Crystallography Open Database"}, "values": {"host_band_gap_eV": 2.94, "stable_charges": [2, 1, 0], "further_charges_may_be_stable": true, "transition_levels": [{"charges": "+2/+1", "above_valence_band_eV": 1.62, "below_conduction_band_eV": 1.32}, {"charges": "+1/0", "above_valence_band_eV": 2.39, "below_conduction_band_eV": 0.55}]}, "ground_state": {"method": "r²SCAN", "program": "our DFT code", "energy_above_hull_meV_per_atom": 0, "magnetic_order": "none"}, "notes_on_the_results": {"notes": ["VASP then ran HSE06 on three of the defect's structures and on the perfect cell, with the atoms held. Those are the states that were stable in r²SCAN or might become so, and the hybrid hasn't tested any other charge. The valence-band top is the perfect cell's highest level, moved by r²SCAN's step from its k-point to the true top, and the gap of 2.9 eV is HSE06's by our DFT code.", "As the Fermi level rises through the gap, the defect's charge goes from +2 to +1, then 0. (+2/+1) lies 1.62 eV above the valence-band top and 1.32 eV below the conduction-band bottom. (+1/0) lies 2.39 eV above the valence-band top and 0.55 eV below the conduction-band bottom. No negative state was found to be stable in the gap.", "Counting from the valence-band top, the study from r²SCAN's energies, in the same gap, has (+2/+1) at 1.58 eV; (+1/0) at 2.35 eV.", "At a charge of +2, it has 2 O at 2.09 Å, where Ag had 2 O at 2.05 Å, and lies 1.1 Å off the site. At a charge of +1, with one unpaired electron and 45% of the atoms' spin on one Nd, it has 2 O at 2.14 Å, where Ag had 2 O at 2.05 Å, and lies 1.0 Å off the site. At a charge of 0, it has 2 O at 2.14 Å, where Ag had 2 O at 2.05 Å, and lies 0.9 Å off the site.", "The 4f electrons of Nd are held in the core, so any band edge, level or trapping that they would bring is left out. No run was made at a negative charge, since the search stops where PBEsol shows no level of the defect's own for more electrons, so such a state isn't ruled out.", "HSE06 often makes so wide a gap too narrow, by a few tenths of an eV or, in the widest, by over 2 eV, so levels may lie further from one edge or both than is given, and one just inside the true gap may be missed."]}, "run_times": {"this_property": ["Our DFT code, r²SCAN single point (12 atoms, 45 k-points): 5 s on 4 vCPUs (Intel Xeon).", "Our DFT code, HSE06 single point with band energies (12 atoms, 45 k-points, bands at 2 k-points): 47 s on 16 vCPUs (Intel Xeon).", "Our DFT code, r²SCAN single point with band energies (12 atoms, 81 k-points, bands at 4 k-points): 7 s on 4 vCPUs (Intel Xeon).", "Our DFT code, r²SCAN DFPT Γ-point phonons, permittivity and Born charges with their ground state (12 atoms, 81 k-points, further k-points of its own for the field's response): 36 s on 16 vCPUs (AMD EPYC).", "pydefect, finite-size charge corrections, 9 runs: 2 to 3 s each on 4 vCPUs (Intel Xeon), summing to 19 s.", "Its runs, timed or not, include those on the perfect crystal, and the semilocal search for the defect's structures."]}}